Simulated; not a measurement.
{"material": "amorphous Ho₀.₉Zr₀.₁O₁.₅₅ on 4H-SiC", "family": "amorphous insulators on GaN and silicon carbide", "design": {"channel": "4H-SiC", "host": "Ho", "guest": "Zr", "share": 0.1, "nitrogen": 0}, "what": "one periodic stack of partly crystallised Ho₀.₉Zr₀.₁O₁.₅₅ and 4H-SiC(0001), with two interfaces", "formula": "Ho32Zr4C120H24O68Si120", "method": "Quenched from the melt with the learned potential PET-MAD, and partly relaxed in r²SCAN (our DFT code) with the channel's inner planes held. The barriers use this stack's line-up, HSE06 edges for the channel, and dielectric-dependent PBE0 edges for the vibrating glass. The channel is two mirrored halves, whose backs are capped with hydrogen and face each other across a gap.", "check_against_measurements": {"summary": "Barriers for holes were compared with 18 photoemission values from three groups, mostly of simple oxides on GaN. A change of insulator within one group's values was 0.63 eV off, against 1.03 eV for predicting no change, but among the metal oxides alone it was hardly better than predicting no change. Barriers for electrons failed the same check (1.6 eV off, no better than no change), and oxynitrides, the interface's own dipole and the other properties are unchecked.", "properties": {"barrier for holes": {"bar": "missed, with an error in a change of 0.63 eV, where 0.5 was allowed and predicting no change gives 1.03", "least_change_taken_as_resolved": "0.65 eV"}}, "failed": {"barrier for electrons": "an error in a change of 1.63 eV, against a bar of 0.50 and 1.60 for predicting no change"}}, "known_limit": "Against 12 measured cases on GaN and SiC, ten of this method's conduction edges were within about 0.8 eV, as often high as low. MgO's was about 3 eV too low, and that of an oxide of Al and Ti 1.5 eV too high. So a change in the barrier for electrons between insulators was no better than predicting none. Where our DFT code holds a lanthanide's 4f shell in the core, it uses pslibrary's PAW files with an added f projector. That projector was set by agreement with VASP, so a repeat in VASP isn't wholly independent.", "caveats": ["The learned potential treated Ho as Y. DFT has Ho with its 4f shell in the core, so the edges leave out any 4f levels.", "By our own rule, a cell is partly crystallised if its cations' strongest Bragg peak is over half a perfect crystal's. Glassy ones have 0.15 to 0.4 of it, and some lie between.", "The hybrid's gaps of these glasses can miss those of real films by about 2 eV either way. Silica's is 9.9 eV against a measured 8.9 (Afanas'ev and Stesmans, 2000), and MgO's barriers on GaN are 2.3 eV for holes and 0.1 for electrons, against a measured 1.2 and 2.8 (Supardan and colleagues, 2019)."], "quench_ps": 13.8, "partly_crystallised": true, "strongest_bragg_peak_of_the_cations": 0.674, "barriers_ev": {"electrons": -0.503, "holes": 3.085}, "r2scan_gap_at_one_k_point_ev": 1.602, "largest_force_left_ev_angstrom": 0.089, "structure_from_learned_potential": {"lattice_angstrom": [[9.228, 5.328, 0.0], [-9.228, 5.328, 0.0], [0.0, 0.0, 45.244]], "sites_fractional": [["Si", 0.003, 0.5005, 0.6072], ["Si", 0.1637, 0.8339, 0.6074], ["Si", 0.9997, 0.0066, 0.6076], ["Si", 0.1707, 0.3396, 0.6049], ["Si", 0.336, 0.6784, 0.6054], ["Si", 0.3293, 0.1668, 0.6065], ["Si", 0.5009, 0.5058, 0.6051], ["Si", 0.6689, 0.8371, 0.6057], ["Si", 0.4995, 0.0091, 0.6068], ["Si", 0.6694, 0.3411, 0.6056], ["Si", 0.835, 0.6682, 0.6064], ["Si", 0.8305, 0.1679, 0.6063], ["C", 0.1653, 0.669, 0.5923], ["C", 0.3308, 0.0014, 0.5925], ["C", 0.1662, 0.17, 0.5921], ["C", 0.3351, 0.5075, 0.5916], ["C", 0.5042, 0.8426, 0.5922], ["C", 0.4983, 0.3354, 0.5926], ["C", 0.6689, 0.6702, 0.5918], ["C", 0.8341, 0.0037, 0.5922], ["C", 0.6672, 0.1725, 0.5922], ["C", 0.8374, 0.5037, 0.592], ["C", 0.9991, 0.8384, 0.5931], ["C", 0.9999, 0.3336, 0.5924], ["Si", 0.1659, 0.667, 0.5505], ["Si", 0.3327, 0.9999, 0.5506], ["Si", 0.1663, 0.1667, 0.5503], ["Si", 0.3336, 0.5014, 0.55], ["Si", 0.5008, 0.8353, 0.5504], ["Si", 0.4994, 0.3333, 0.5504], ["Si", 0.6673, 0.6674, 0.5502], ["Si", 0.8337, 0.0006, 0.5504], ["Si", 0.6667, 0.1675, 0.5503], ["Si", 0.8345, 0.5008, 0.5503], ["Si", 0.9998, 0.8344, 0.5509], ["Si", 0.9996, 0.3333, 0.5504], ["C", 0.1667, 0.5, 0.5363], ["C", 0.3333, 0.8333, 0.5363], ["C", 0.1667, 1.0, 0.5363], ["C", 0.3333, 0.3333, 0.5363], ["C", 0.5, 0.6667, 0.5363], ["C", 0.5, 0.1667, 0.5363], ["C", 0.6667, 0.5, 0.5363], ["C", 0.8333, 0.8333, 0.5363], ["C", 0.6667, 1.0, 0.5363], ["C", 0.8333, 0.3333, 0.5363], ["C", 0.0, 0.6667, 0.5363], ["C", 0.0, 0.1667, 0.5363], ["Si", 0.1667, 0.5, 0.4944], ["Si", 0.3333, 0.8333, 0.4944], ["Si", 0.1667, 1.0, 0.4944], ["Si", 0.3333, 0.3333, 0.4944], ["Si", 0.5, 0.6667, 0.4944], ["Si", 0.5, 0.1667, 0.4944], ["Si", 0.6667, 0.5, 0.4944], ["Si", 0.8333, 0.8333, 0.4944], ["Si", 0.6667, 1.0, 0.4944], ["Si", 0.8333, 0.3333, 0.4944], ["Si", 0.0, 0.6667, 0.4944], ["Si", 0.0, 0.1667, 0.4944], ["C", 0.1667, 0.6667, 0.4805], ["C", 0.3333, 0.0, 0.4805], ["C", 0.1667, 0.1667, 0.4805], ["C", 0.3333, 0.5, 0.4805], ["C", 0.5, 0.8333, 0.4805], ["C", 0.5, 0.3333, 0.4805], ["C", 0.6667, 0.6667, 0.4805], ["C", 0.8333, 0.0, 0.4805], ["C", 0.6667, 0.1667, 0.4805], ["C", 0.8333, 0.5, 0.4805], ["C", 0.0, 0.8333, 0.4805], ["C", 0.0, 0.3333, 0.4805], ["Si", 0.1667, 0.6667, 0.4387], ["Si", 0.3333, 0.0, 0.4387], ["Si", 0.1667, 0.1667, 0.4387], ["Si", 0.3333, 0.5, 0.4387], ["Si", 0.5, 0.8333, 0.4387], ["Si", 0.5, 0.3333, 0.4387], ["Si", 0.6667, 0.6667, 0.4387], ["Si", 0.8333, 0.0, 0.4387], ["Si", 0.6667, 0.1667, 0.4387], ["Si", 0.8333, 0.5, 0.4387], ["Si", 0.0, 0.8333, 0.4387], ["Si", 0.0, 0.3333, 0.4387], ["C", 1.0, 0.5, 0.425], ["C", 0.1667, 0.8333, 0.425], ["C", 0.0, 0.0, 0.425], ["C", 0.1667, 0.3333, 0.425], ["C", 0.3333, 0.6667, 0.425], ["C", 0.3333, 0.1667, 0.425], ["C", 0.5, 0.5, 0.425], ["C", 0.6667, 0.8333, 0.425], ["C", 0.5, 1.0, 0.425], ["C", 0.6667, 0.3333, 0.425], ["C", 0.8333, 0.6667, 0.425], ["C", 0.8333, 0.1667, 0.425], ["Si", 1.0, 0.5, 0.3831], ["Si", 0.1667, 0.8333, 0.3831], ["Si", 0.0, 0.0, 0.3831], ["Si", 0.1667, 0.3333, 0.3831], ["Si", 0.3333, 0.6667, 0.3831], ["Si", 0.3333, 0.1667, 0.3831], ["Si", 0.5, 0.5, 0.3831], ["Si", 0.6667, 0.8333, 0.3831], ["Si", 0.5, 1.0, 0.3831], ["Si", 0.6667, 0.3333, 0.3831], ["Si", 0.8333, 0.6667, 0.3831], ["Si", 0.8333, 0.1667, 0.3831], ["C", 0.1667, 0.6667, 0.3692], ["C", 0.3333, 0.0, 0.3692], ["C", 0.1667, 0.1667, 0.3692], ["C", 0.3333, 0.5, 0.3692], ["C", 0.5, 0.8333, 0.3692], ["C", 0.5, 0.3333, 0.3692], ["C", 0.6667, 0.6667, 0.3692], ["C", 0.8333, 0.0, 0.3692], ["C", 0.6667, 0.1667, 0.3692], ["C", 0.8333, 0.5, 0.3692], ["C", 0.0, 0.8333, 0.3692], ["C", 0.0, 0.3333, 0.3692], ["H", 0.1667, 0.6667, 0.3455], ["H", 0.3333, 0.0, 0.3455], ["H", 0.1667, 0.1667, 0.3455], ["H", 0.3333, 0.5, 0.3455], ["H", 0.5, 0.8333, 0.3455], ["H", 0.5, 0.3333, 0.3455], ["H", 0.6667, 0.6667, 0.3455], ["H", 0.8333, 0.0, 0.3455], ["H", 0.6667, 0.1667, 0.3455], ["H", 0.8333, 0.5, 0.3455], ["H", 0.0, 0.8333, 0.3455], ["H", 0.0, 0.3333, 0.3455], ["Si", 0.0036, 0.5019, 0.001], ["Si", 0.1629, 0.8305, 0.0004], ["Si", 0.0011, 0.0001, 0.0011], ["Si", 0.1665, 0.3333, 0.0009], ["Si", 0.3366, 0.6694, 0.9992], ["Si", 0.3359, 0.1683, 0.9981], ["Si", 0.4996, 0.5023, 0.9993], ["Si", 0.6703, 0.8354, 0.9999], ["Si", 0.5044, 0.0028, 0.9995], ["Si", 0.6724, 0.3398, 0.9985], ["Si", 0.834, 0.6689, 0.0009], ["Si", 0.8391, 0.1707, 0.9996], ["C", 0.1702, 0.6683, 0.0141], ["C", 0.3348, 0.0006, 0.0125], ["C", 0.1699, 0.1673, 0.0137], ["C", 0.3336, 0.502, 0.0138], ["C", 0.5027, 0.8357, 0.0132], ["C", 0.5022, 0.3347, 0.0125], ["C", 0.6668, 0.6676, 0.0141], ["C", 0.8353, 0.0021, 0.014], ["C", 0.6694, 0.1703, 0.0129], ["C", 0.8363, 0.5027, 0.014], ["C", 0.0001, 0.8341, 0.0148], ["C", 0.002, 0.3354, 0.0148], ["Si", 0.1675, 0.6669, 0.0557], ["Si", 0.3338, 0.0004, 0.055], ["Si", 0.1676, 0.1668, 0.0555], ["Si", 0.3334, 0.5006, 0.0555], ["Si", 0.5003, 0.8337, 0.0554], ["Si", 0.5003, 0.3333, 0.0549], ["Si", 0.6665, 0.6667, 0.0556], ["Si", 0.8335, 0.0003, 0.0557], ["Si", 0.667, 0.1674, 0.0551], ["Si", 0.8334, 0.5001, 0.0557], ["Si", 0.9999, 0.8333, 0.0561], ["Si", 0.0002, 0.3336, 0.056], ["C", 0.1667, 0.5, 0.0694], ["C", 0.3333, 0.8333, 0.0694], ["C", 0.1667, 1.0, 0.0694], ["C", 0.3333, 0.3333, 0.0694], ["C", 0.5, 0.6667, 0.0694], ["C", 0.5, 0.1667, 0.0694], ["C", 0.6667, 0.5, 0.0694], ["C", 0.8333, 0.8333, 0.0694], ["C", 0.6667, 1.0, 0.0694], ["C", 0.8333, 0.3333, 0.0694], ["C", 0.0, 0.6667, 0.0694], ["C", 0.0, 0.1667, 0.0694], ["Si", 0.1667, 0.5, 0.1113], ["Si", 0.3333, 0.8333, 0.1113], ["Si", 0.1667, 1.0, 0.1113], ["Si", 0.3333, 0.3333, 0.1113], ["Si", 0.5, 0.6667, 0.1113], ["Si", 0.5, 0.1667, 0.1113], ["Si", 0.6667, 0.5, 0.1113], ["Si", 0.8333, 0.8333, 0.1113], ["Si", 0.6667, 1.0, 0.1113], ["Si", 0.8333, 0.3333, 0.1113], ["Si", 0.0, 0.6667, 0.1113], ["Si", 0.0, 0.1667, 0.1113], ["C", 0.1667, 0.6667, 0.1252], ["C", 0.3333, 0.0, 0.1252], ["C", 0.1667, 0.1667, 0.1252], ["C", 0.3333, 0.5, 0.1252], ["C", 0.5, 0.8333, 0.1252], ["C", 0.5, 0.3333, 0.1252], ["C", 0.6667, 0.6667, 0.1252], ["C", 0.8333, 0.0, 0.1252], ["C", 0.6667, 0.1667, 0.1252], ["C", 0.8333, 0.5, 0.1252], ["C", 0.0, 0.8333, 0.1252], ["C", 0.0, 0.3333, 0.1252], ["Si", 0.1667, 0.6667, 0.167], ["Si", 0.3333, 0.0, 0.167], ["Si", 0.1667, 0.1667, 0.167], ["Si", 0.3333, 0.5, 0.167], ["Si", 0.5, 0.8333, 0.167], ["Si", 0.5, 0.3333, 0.167], ["Si", 0.6667, 0.6667, 0.167], ["Si", 0.8333, 0.0, 0.167], ["Si", 0.6667, 0.1667, 0.167], ["Si", 0.8333, 0.5, 0.167], ["Si", 0.0, 0.8333, 0.167], ["Si", 0.0, 0.3333, 0.167], ["C", 1.0, 0.5, 0.1807], ["C", 0.1667, 0.8333, 0.1807], ["C", 0.0, 0.0, 0.1807], ["C", 0.1667, 0.3333, 0.1807], ["C", 0.3333, 0.6667, 0.1807], ["C", 0.3333, 0.1667, 0.1807], ["C", 0.5, 0.5, 0.1807], ["C", 0.6667, 0.8333, 0.1807], ["C", 0.5, 1.0, 0.1807], ["C", 0.6667, 0.3333, 0.1807], ["C", 0.8333, 0.6667, 0.1807], ["C", 0.8333, 0.1667, 0.1807], ["Si", 1.0, 0.5, 0.2226], ["Si", 0.1667, 0.8333, 0.2226], ["Si", 0.0, 0.0, 0.2226], ["Si", 0.1667, 0.3333, 0.2226], ["Si", 0.3333, 0.6667, 0.2226], ["Si", 0.3333, 0.1667, 0.2226], ["Si", 0.5, 0.5, 0.2226], ["Si", 0.6667, 0.8333, 0.2226], ["Si", 0.5, 1.0, 0.2226], ["Si", 0.6667, 0.3333, 0.2226], ["Si", 0.8333, 0.6667, 0.2226], ["Si", 0.8333, 0.1667, 0.2226], ["C", 0.1667, 0.6667, 0.2365], ["C", 0.3333, 0.0, 0.2365], ["C", 0.1667, 0.1667, 0.2365], ["C", 0.3333, 0.5, 0.2365], ["C", 0.5, 0.8333, 0.2365], ["C", 0.5, 0.3333, 0.2365], ["C", 0.6667, 0.6667, 0.2365], ["C", 0.8333, 0.0, 0.2365], ["C", 0.6667, 0.1667, 0.2365], ["C", 0.8333, 0.5, 0.2365], ["C", 0.0, 0.8333, 0.2365], ["C", 0.0, 0.3333, 0.2365], ["H", 0.1667, 0.6667, 0.2602], ["H", 0.3333, 0.0, 0.2602], ["H", 0.1667, 0.1667, 0.2602], ["H", 0.3333, 0.5, 0.2602], ["H", 0.5, 0.8333, 0.2602], ["H", 0.5, 0.3333, 0.2602], ["H", 0.6667, 0.6667, 0.2602], ["H", 0.8333, 0.0, 0.2602], ["H", 0.6667, 0.1667, 0.2602], ["H", 0.8333, 0.5, 0.2602], ["H", 0.0, 0.8333, 0.2602], ["H", 0.0, 0.3333, 0.2602], ["O", 0.0094, 0.0386, 0.7896], ["Ho", 0.6667, 0.6222, 0.8632], ["Ho", 0.01, 0.498, 0.8574], ["O", 0.6876, 0.3534, 0.962], ["Ho", 0.382, 0.5711, 0.807], ["O", 0.6761, 0.8392, 0.6424], ["O", 0.0835, 0.5243, 0.7996], ["O", 0.7993, 0.4979, 0.8475], ["O", 0.8134, 0.0742, 0.7086], ["Ho", 0.5263, 0.7711, 0.9264], ["O", 0.4674, 0.4077, 0.8697], ["O", 0.0112, 0.5062, 0.9647], ["O", 0.6734, 0.3552, 0.6418], ["O", 0.2615, 0.0536, 0.903], ["Ho", 0.9575, 0.2294, 0.8024], ["Ho", 0.3119, 0.9387, 0.9353], ["O", 0.1793, 0.4395, 0.7045], ["Ho", 0.1502, 0.9799, 0.6733], ["O", 0.754, 0.2586, 0.7882], ["O", 0.149, 0.7541, 0.8473], ["O", 0.1813, 0.3503, 0.6414], ["Ho", 0.7152, 0.4377, 0.8056], ["O", 0.2277, 0.3406, 0.8104], ["Ho", 0.9361, 0.69, 0.7411], ["O", 0.5394, 0.7585, 0.6967], ["O", 0.8215, 0.1547, 0.643], ["O", 0.6747, 0.835, 0.9638], ["O", 0.8605, 0.8499, 0.8473], ["O", 0.129, 0.1578, 0.7025], ["Ho", 0.3094, 0.3476, 0.7271], ["O", 0.4946, 0.0074, 0.8521], ["Ho", 0.171, 0.4938, 0.9349], ["O", 0.0058, 0.0261, 0.6444], ["O", 0.9348, 0.7132, 0.7916], ["O", 0.6361, 0.6435, 0.9118], ["O", 0.3409, 0.673, 0.9624], ["Ho", 0.2606, 0.1537, 0.8012], ["O", 0.9406, 0.7336, 0.9044], ["O", 0.686, 0.9877, 0.9089], ["O", 0.3396, 0.7817, 0.9051], ["O", 0.597, 0.2758, 0.906], ["Ho", 0.5492, 0.7963, 0.7422], ["Ho", 0.4991, 0.2439, 0.6738], ["O", 0.9742, 0.0231, 0.8988], ["Ho", 0.4949, 0.4038, 0.9239], ["O", 0.9988, 0.9952, 0.9648], ["Ho", 0.8457, 0.8362, 0.9329], ["Ho", 0.1475, 0.1544, 0.9334], ["O", 0.2906, 0.9637, 0.7912], ["O", 0.3157, 0.1745, 0.7533], ["O", 0.9181, 0.4761, 0.7314], ["Zr", 0.299, 0.9792, 0.7417], ["Ho", 0.455, 0.1897, 0.866], ["O", 0.5017, 0.5167, 0.6413], ["Ho", 0.1243, 0.5071, 0.7466], ["Ho", 0.3353, 0.5394, 0.668], ["O", 0.157, 0.326, 0.9649], ["Ho", 0.7935, 0.0094, 0.8664], ["O", 0.7652, 0.8344, 0.7568], ["Ho", 0.77, 0.2288, 0.7367], ["Ho", 0.5413, 0.0444, 0.803], ["O", 0.9968, 0.2613, 0.7542], ["Ho", 0.6709, 0.6653, 0.6723], ["Zr", 0.1572, 0.7433, 0.8011], ["O", 0.5616, 0.7728, 0.8653], ["O", 0.5195, 0.99, 0.7518], ["O", 0.4918, 0.5044, 0.9637], ["O", 0.1534, 0.8335, 0.6431], ["O", 0.5096, 0.0048, 0.9621], ["O", 0.9974, 0.4682, 0.9044], ["O", 0.3436, 0.6968, 0.641], ["O", 0.8173, 0.6426, 0.7014], ["Ho", 0.6368, 0.9831, 0.6706], ["O", 0.5062, 0.2414, 0.816], ["O", 0.3178, 0.1578, 0.643], ["Zr", 0.8213, 0.8452, 0.8018], ["O", 0.8291, 0.6558, 0.6427], ["O", 0.2228, 0.1225, 0.8488], ["O", 0.2597, 0.5553, 0.8541], ["O", 0.3317, 0.1633, 0.9611], ["Zr", 0.3821, 0.7865, 0.86], ["Ho", 0.22, 0.3284, 0.8622], ["O", 0.4727, 0.4301, 0.6959], ["O", 0.2601, 0.3673, 0.9108], ["O", 0.6928, 0.2669, 0.6964], ["O", 0.0023, 0.486, 0.6434], ["O", 0.3724, 0.5735, 0.7577], ["O", 0.8471, 0.1793, 0.9641], ["O", 0.5058, 0.0308, 0.643], ["O", 0.6276, 0.6261, 0.8117], ["O", 0.1481, 0.8194, 0.9646], ["Ho", 0.8524, 0.486, 0.674], ["O", 0.8366, 0.6733, 0.9648], ["Ho", 0.0716, 0.9079, 0.8722], ["Ho", 0.6907, 0.167, 0.9341], ["Ho", 0.011, 0.2198, 0.6719], ["O", 0.1771, 0.7419, 0.7531], ["O", 0.0846, 0.9098, 0.7272], ["O", 0.9689, 0.2588, 0.8518], ["Ho", 0.9697, 0.0433, 0.7383], ["Ho", 0.8776, 0.5426, 0.9329], ["O", 0.3566, 0.0428, 0.7005], ["O", 0.3788, 0.7787, 0.8107], ["O", 0.7519, 0.9969, 0.8137]]}, "structure_after_r2scan": {"lattice_angstrom": [[9.228, 5.328, 0.0], [-9.228, 5.328, 0.0], [0.0, 0.0, 45.244]], "sites_fractional": [["Si", 0.0019, 0.4976, 0.607], ["Si", 0.1642, 0.8295, 0.6066], ["Si", 0.9999, 0.0016, 0.6072], ["Si", 0.169, 0.3354, 0.6051], ["Si", 0.3342, 0.6725, 0.6058], ["Si", 0.3285, 0.1619, 0.6066], ["Si", 0.4995, 0.5018, 0.6052], ["Si", 0.6687, 0.8324, 0.606], ["Si", 0.4996, 0.0042, 0.6069], ["Si", 0.6679, 0.3368, 0.6057], ["Si", 0.8348, 0.6643, 0.6064], ["Si", 0.831, 0.164, 0.6066], ["C", 0.1652, 0.6651, 0.5921], ["C", 0.3316, 0.9981, 0.5924], ["C", 0.1661, 0.1667, 0.5924], ["C", 0.3339, 0.5031, 0.5918], ["C", 0.5032, 0.8377, 0.5927], ["C", 0.4974, 0.3319, 0.593], ["C", 0.6682, 0.6663, 0.5921], ["C", 0.8337, 0.9997, 0.5925], ["C", 0.6674, 0.169, 0.5926], ["C", 0.8358, 0.4999, 0.5921], ["C", 0.9991, 0.8344, 0.593], ["C", 0.9991, 0.3305, 0.5926], ["Si", 0.166, 0.6662, 0.5504], ["Si", 0.333, 0.9994, 0.5505], ["Si", 0.1664, 0.1662, 0.5504], ["Si", 0.3333, 0.5007, 0.5501], ["Si", 0.5007, 0.8345, 0.5506], ["Si", 0.4991, 0.3326, 0.5505], ["Si", 0.6671, 0.6667, 0.5502], ["Si", 0.8336, 0.9999, 0.5505], ["Si", 0.667, 0.167, 0.5505], ["Si", 0.8342, 0.5, 0.5503], ["Si", 0.9996, 0.8336, 0.5507], ["Si", 0.9994, 0.3326, 0.5505], ["C", 0.1667, 0.5, 0.5363], ["C", 0.3333, 0.8333, 0.5363], ["C", 0.1667, 1.0, 0.5363], ["C", 0.3333, 0.3333, 0.5363], ["C", 0.5, 0.6667, 0.5363], ["C", 0.5, 0.1667, 0.5363], ["C", 0.6667, 0.5, 0.5363], ["C", 0.8333, 0.8333, 0.5363], ["C", 0.6667, 1.0, 0.5363], ["C", 0.8333, 0.3333, 0.5363], ["C", 0.0, 0.6667, 0.5363], ["C", 0.0, 0.1667, 0.5363], ["Si", 0.1667, 0.5, 0.4944], ["Si", 0.3333, 0.8333, 0.4944], ["Si", 0.1667, 1.0, 0.4944], ["Si", 0.3333, 0.3333, 0.4944], ["Si", 0.5, 0.6667, 0.4944], ["Si", 0.5, 0.1667, 0.4944], ["Si", 0.6667, 0.5, 0.4944], ["Si", 0.8333, 0.8333, 0.4944], ["Si", 0.6667, 1.0, 0.4944], ["Si", 0.8333, 0.3333, 0.4944], ["Si", 0.0, 0.6667, 0.4944], ["Si", 0.0, 0.1667, 0.4944], ["C", 0.1667, 0.6667, 0.4805], ["C", 0.3333, 0.0, 0.4805], ["C", 0.1667, 0.1667, 0.4805], ["C", 0.3333, 0.5, 0.4805], ["C", 0.5, 0.8333, 0.4805], ["C", 0.5, 0.3333, 0.4805], ["C", 0.6667, 0.6667, 0.4805], ["C", 0.8333, 0.0, 0.4805], ["C", 0.6667, 0.1667, 0.4805], ["C", 0.8333, 0.5, 0.4805], ["C", 0.0, 0.8333, 0.4805], ["C", 0.0, 0.3333, 0.4805], ["Si", 0.1667, 0.6667, 0.4387], ["Si", 0.3333, 0.0, 0.4387], ["Si", 0.1667, 0.1667, 0.4387], ["Si", 0.3333, 0.5, 0.4387], ["Si", 0.5, 0.8333, 0.4387], ["Si", 0.5, 0.3333, 0.4387], ["Si", 0.6667, 0.6667, 0.4387], ["Si", 0.8333, 0.0, 0.4387], ["Si", 0.6667, 0.1667, 0.4387], ["Si", 0.8333, 0.5, 0.4387], ["Si", 0.0, 0.8333, 0.4387], ["Si", 0.0, 0.3333, 0.4387], ["C", 1.0, 0.5, 0.425], ["C", 0.1667, 0.8333, 0.425], ["C", 0.0, 0.0, 0.425], ["C", 0.1667, 0.3333, 0.425], ["C", 0.3333, 0.6667, 0.425], ["C", 0.3333, 0.1667, 0.425], ["C", 0.5, 0.5, 0.425], ["C", 0.6667, 0.8333, 0.425], ["C", 0.5, 1.0, 0.425], ["C", 0.6667, 0.3333, 0.425], ["C", 0.8333, 0.6667, 0.425], ["C", 0.8333, 0.1667, 0.425], ["Si", 1.0, 0.5, 0.3831], ["Si", 0.1667, 0.8333, 0.3831], ["Si", 0.0, 0.0, 0.3831], ["Si", 0.1667, 0.3333, 0.3831], ["Si", 0.3333, 0.6667, 0.3831], ["Si", 0.3333, 0.1667, 0.3831], ["Si", 0.5, 0.5, 0.3831], ["Si", 0.6667, 0.8333, 0.3831], ["Si", 0.5, 1.0, 0.3831], ["Si", 0.6667, 0.3333, 0.3831], ["Si", 0.8333, 0.6667, 0.3831], ["Si", 0.8333, 0.1667, 0.3831], ["C", 0.1667, 0.6667, 0.3692], ["C", 0.3333, 0.0, 0.3692], ["C", 0.1667, 0.1667, 0.3692], ["C", 0.3333, 0.5, 0.3692], ["C", 0.5, 0.8333, 0.3692], ["C", 0.5, 0.3333, 0.3692], ["C", 0.6667, 0.6667, 0.3692], ["C", 0.8333, 0.0, 0.3692], ["C", 0.6667, 0.1667, 0.3692], ["C", 0.8333, 0.5, 0.3692], ["C", 0.0, 0.8333, 0.3692], ["C", 0.0, 0.3333, 0.3692], ["H", 0.1667, 0.6667, 0.3455], ["H", 0.3333, 0.0, 0.3455], ["H", 0.1667, 0.1667, 0.3455], ["H", 0.3333, 0.5, 0.3455], ["H", 0.5, 0.8333, 0.3455], ["H", 0.5, 0.3333, 0.3455], ["H", 0.6667, 0.6667, 0.3455], ["H", 0.8333, 0.0, 0.3455], ["H", 0.6667, 0.1667, 0.3455], ["H", 0.8333, 0.5, 0.3455], ["H", 0.0, 0.8333, 0.3455], ["H", 0.0, 0.3333, 0.3455], ["Si", 0.0029, 0.5001, 0.0003], ["Si", 0.162, 0.8318, 0.0004], ["Si", 0.9973, 0.9966, 0.0007], ["Si", 0.1627, 0.3277, 0.0001], ["Si", 0.3319, 0.6657, 0.9991], ["Si", 0.3352, 0.169, 0.9985], ["Si", 0.4975, 0.5025, 0.9987], ["Si", 0.6687, 0.8322, 0.9996], ["Si", 0.4993, 0.9989, 0.9989], ["Si", 0.6675, 0.3362, 0.9981], ["Si", 0.8331, 0.6645, 0.0006], ["Si", 0.835, 0.1685, 0.999], ["C", 0.1677, 0.6676, 0.0137], ["C", 0.3334, 0.0006, 0.0125], ["C", 0.1668, 0.1638, 0.0135], ["C", 0.3302, 0.4986, 0.0131], ["C", 0.5002, 0.8327, 0.0125], ["C", 0.5007, 0.3357, 0.0124], ["C", 0.6659, 0.6653, 0.0137], ["C", 0.8326, 0.0007, 0.0135], ["C", 0.6654, 0.1673, 0.0122], ["C", 0.8343, 0.4984, 0.0134], ["C", 0.9975, 0.8317, 0.0146], ["C", 0.9998, 0.3328, 0.014], ["Si", 0.167, 0.6666, 0.0555], ["Si", 0.3335, 0.0005, 0.0551], ["Si", 0.1669, 0.166, 0.0554], ["Si", 0.3326, 0.4998, 0.0552], ["Si", 0.4999, 0.8331, 0.0551], ["Si", 0.5002, 0.3338, 0.0549], ["Si", 0.6664, 0.6662, 0.0554], ["Si", 0.833, 0.0001, 0.0554], ["Si", 0.6662, 0.1669, 0.0549], ["Si", 0.8332, 0.4992, 0.0554], ["Si", 0.9994, 0.8329, 0.0559], ["Si", 0.9998, 0.3332, 0.0556], ["C", 0.1667, 0.5, 0.0694], ["C", 0.3333, 0.8333, 0.0694], ["C", 0.1667, 1.0, 0.0694], ["C", 0.3333, 0.3333, 0.0694], ["C", 0.5, 0.6667, 0.0694], ["C", 0.5, 0.1667, 0.0694], ["C", 0.6667, 0.5, 0.0694], ["C", 0.8333, 0.8333, 0.0694], ["C", 0.6667, 1.0, 0.0694], ["C", 0.8333, 0.3333, 0.0694], ["C", 0.0, 0.6667, 0.0694], ["C", 0.0, 0.1667, 0.0694], ["Si", 0.1667, 0.5, 0.1113], ["Si", 0.3333, 0.8333, 0.1113], ["Si", 0.1667, 1.0, 0.1113], ["Si", 0.3333, 0.3333, 0.1113], ["Si", 0.5, 0.6667, 0.1113], ["Si", 0.5, 0.1667, 0.1113], ["Si", 0.6667, 0.5, 0.1113], ["Si", 0.8333, 0.8333, 0.1113], ["Si", 0.6667, 1.0, 0.1113], ["Si", 0.8333, 0.3333, 0.1113], ["Si", 0.0, 0.6667, 0.1113], ["Si", 0.0, 0.1667, 0.1113], ["C", 0.1667, 0.6667, 0.1252], ["C", 0.3333, 0.0, 0.1252], ["C", 0.1667, 0.1667, 0.1252], ["C", 0.3333, 0.5, 0.1252], ["C", 0.5, 0.8333, 0.1252], ["C", 0.5, 0.3333, 0.1252], ["C", 0.6667, 0.6667, 0.1252], ["C", 0.8333, 0.0, 0.1252], ["C", 0.6667, 0.1667, 0.1252], ["C", 0.8333, 0.5, 0.1252], ["C", 0.0, 0.8333, 0.1252], ["C", 0.0, 0.3333, 0.1252], ["Si", 0.1667, 0.6667, 0.167], ["Si", 0.3333, 0.0, 0.167], ["Si", 0.1667, 0.1667, 0.167], ["Si", 0.3333, 0.5, 0.167], ["Si", 0.5, 0.8333, 0.167], ["Si", 0.5, 0.3333, 0.167], ["Si", 0.6667, 0.6667, 0.167], ["Si", 0.8333, 0.0, 0.167], ["Si", 0.6667, 0.1667, 0.167], ["Si", 0.8333, 0.5, 0.167], ["Si", 0.0, 0.8333, 0.167], ["Si", 0.0, 0.3333, 0.167], ["C", 1.0, 0.5, 0.1807], ["C", 0.1667, 0.8333, 0.1807], ["C", 0.0, 0.0, 0.1807], ["C", 0.1667, 0.3333, 0.1807], ["C", 0.3333, 0.6667, 0.1807], ["C", 0.3333, 0.1667, 0.1807], ["C", 0.5, 0.5, 0.1807], ["C", 0.6667, 0.8333, 0.1807], ["C", 0.5, 1.0, 0.1807], ["C", 0.6667, 0.3333, 0.1807], ["C", 0.8333, 0.6667, 0.1807], ["C", 0.8333, 0.1667, 0.1807], ["Si", 1.0, 0.5, 0.2226], ["Si", 0.1667, 0.8333, 0.2226], ["Si", 0.0, 0.0, 0.2226], ["Si", 0.1667, 0.3333, 0.2226], ["Si", 0.3333, 0.6667, 0.2226], ["Si", 0.3333, 0.1667, 0.2226], ["Si", 0.5, 0.5, 0.2226], ["Si", 0.6667, 0.8333, 0.2226], ["Si", 0.5, 1.0, 0.2226], ["Si", 0.6667, 0.3333, 0.2226], ["Si", 0.8333, 0.6667, 0.2226], ["Si", 0.8333, 0.1667, 0.2226], ["C", 0.1667, 0.6667, 0.2365], ["C", 0.3333, 0.0, 0.2365], ["C", 0.1667, 0.1667, 0.2365], ["C", 0.3333, 0.5, 0.2365], ["C", 0.5, 0.8333, 0.2365], ["C", 0.5, 0.3333, 0.2365], ["C", 0.6667, 0.6667, 0.2365], ["C", 0.8333, 0.0, 0.2365], ["C", 0.6667, 0.1667, 0.2365], ["C", 0.8333, 0.5, 0.2365], ["C", 0.0, 0.8333, 0.2365], ["C", 0.0, 0.3333, 0.2365], ["H", 0.1667, 0.6667, 0.2602], ["H", 0.3333, 0.0, 0.2602], ["H", 0.1667, 0.1667, 0.2602], ["H", 0.3333, 0.5, 0.2602], ["H", 0.5, 0.8333, 0.2602], ["H", 0.5, 0.3333, 0.2602], ["H", 0.6667, 0.6667, 0.2602], ["H", 0.8333, 0.0, 0.2602], ["H", 0.6667, 0.1667, 0.2602], ["H", 0.8333, 0.5, 0.2602], ["H", 0.0, 0.8333, 0.2602], ["H", 0.0, 0.3333, 0.2602], ["O", 0.0054, 0.0034, 0.7894], ["Ho", 0.6576, 0.5763, 0.8628], ["Ho", 0.0028, 0.4581, 0.857], ["O", 0.6711, 0.3463, 0.9609], ["Ho", 0.3844, 0.5323, 0.8075], ["O", 0.6766, 0.8311, 0.6429], ["O", 0.07, 0.4859, 0.7986], ["O", 0.7923, 0.4555, 0.8471], ["O", 0.815, 0.0463, 0.7083], ["Ho", 0.5181, 0.7062, 0.9296], ["O", 0.4576, 0.3678, 0.8666], ["O", 0.014, 0.5027, 0.9637], ["O", 0.6678, 0.3463, 0.6423], ["O", 0.2674, 0.0113, 0.9037], ["Ho", 0.9455, 0.1858, 0.8028], ["Ho", 0.3029, 0.8716, 0.9334], ["O", 0.1786, 0.4111, 0.7051], ["Ho", 0.1497, 0.9635, 0.6727], ["O", 0.7439, 0.2168, 0.7881], ["O", 0.1405, 0.7125, 0.847], ["O", 0.1768, 0.3423, 0.6418], ["Ho", 0.7004, 0.3917, 0.8061], ["O", 0.226, 0.3042, 0.8103], ["Ho", 0.9367, 0.6559, 0.7404], ["O", 0.5335, 0.7328, 0.697], ["O", 0.8242, 0.1479, 0.6436], ["O", 0.6734, 0.8246, 0.9632], ["O", 0.8566, 0.8091, 0.8477], ["O", 0.1245, 0.1302, 0.7032], ["Ho", 0.3074, 0.317, 0.7265], ["O", 0.4813, 0.9634, 0.8525], ["Ho", 0.1642, 0.4719, 0.9333], ["O", 0.0082, 0.0169, 0.6444], ["O", 0.9335, 0.6867, 0.7902], ["O", 0.6438, 0.6024, 0.9117], ["O", 0.3309, 0.666, 0.9618], ["Ho", 0.254, 0.1164, 0.8016], ["O", 0.9535, 0.7161, 0.9072], ["O", 0.6719, 0.9339, 0.9082], ["O", 0.3284, 0.7096, 0.9049], ["O", 0.596, 0.243, 0.9056], ["Ho", 0.537, 0.7593, 0.7427], ["Ho", 0.4967, 0.2124, 0.6734], ["O", 0.9778, 0.9961, 0.898], ["Ho", 0.5006, 0.3644, 0.9299], ["O", 0.9913, 0.9865, 0.9643], ["Ho", 0.8481, 0.8195, 0.9329], ["Ho", 0.1519, 0.1327, 0.9338], ["O", 0.2835, 0.9265, 0.791], ["O", 0.3112, 0.1425, 0.7537], ["O", 0.9136, 0.4395, 0.7304], ["Zr", 0.2927, 0.9467, 0.7413], ["Ho", 0.4453, 0.1504, 0.867], ["O", 0.4988, 0.5124, 0.6417], ["Ho", 0.1178, 0.4687, 0.7476], ["Ho", 0.3331, 0.5269, 0.6685], ["O", 0.1514, 0.3108, 0.964], ["Ho", 0.7882, 0.9652, 0.8657], ["O", 0.7541, 0.8061, 0.7578], ["Ho", 0.7687, 0.1957, 0.7363], ["Ho", 0.5302, 0.0048, 0.8032], ["O", 0.9878, 0.2239, 0.7547], ["Ho", 0.6715, 0.6504, 0.6718], ["Zr", 0.1534, 0.7054, 0.8012], ["O", 0.5562, 0.7237, 0.8611], ["O", 0.5109, 0.9531, 0.7519], ["O", 0.4909, 0.5104, 0.9624], ["O", 0.1556, 0.8246, 0.6423], ["O", 0.4959, 0.9938, 0.9613], ["O", 0.9881, 0.4396, 0.904], ["O", 0.3386, 0.6827, 0.6416], ["O", 0.8094, 0.6121, 0.7018], ["Ho", 0.6394, 0.9735, 0.671], ["O", 0.4975, 0.1967, 0.8164], ["O", 0.3156, 0.1458, 0.6433], ["Zr", 0.8203, 0.8061, 0.8014], ["O", 0.8292, 0.6495, 0.6427], ["O", 0.217, 0.0849, 0.8493], ["O", 0.2509, 0.514, 0.852], ["O", 0.3407, 0.1802, 0.9614], ["Zr", 0.3786, 0.7412, 0.8596], ["Ho", 0.2156, 0.2922, 0.8621], ["O", 0.4691, 0.3936, 0.6955], ["O", 0.2579, 0.3404, 0.9104], ["O", 0.6896, 0.225, 0.695], ["O", 0.9987, 0.4837, 0.6432], ["O", 0.3665, 0.5352, 0.7583], ["O", 0.8369, 0.1751, 0.9631], ["O", 0.5084, 0.0237, 0.6433], ["O", 0.6248, 0.5785, 0.8106], ["O", 0.151, 0.8285, 0.9645], ["Ho", 0.8428, 0.4579, 0.674], ["O", 0.837, 0.6604, 0.9644], ["Ho", 0.0699, 0.8744, 0.8729], ["Ho", 0.6776, 0.121, 0.9318], ["Ho", 0.0134, 0.1984, 0.6719], ["O", 0.1711, 0.7043, 0.7521], ["O", 0.0789, 0.8776, 0.7268], ["O", 0.9641, 0.2228, 0.8515], ["Ho", 0.9647, 0.0113, 0.7382], ["Ho", 0.8687, 0.5175, 0.9328], ["O", 0.3511, 0.0142, 0.7004], ["O", 0.3722, 0.7377, 0.8099], ["O", 0.751, 0.9622, 0.8149]]}, "definitions": "The barrier for holes is the channel's valence edge less the insulator's, and that for electrons is the insulator's conduction edge less the channel's. By our own rule, the glass's valence edge passes over one filled level for every 20 anions, which in oxides usually puts it 0.2 to 0.7 eV under the highest, and with nitrogen can put it further. Its conduction edge passes over up to as many empty levels that are spread over fewer than ten atoms.", "run_times": ["r²SCAN and HSE06 on the channel's crystal in our DFT code (8 atoms): 8 s on 16 vCPUs (Intel Xeon).", "melt, quench and vibrations of the glass with PET-MAD, 6 runs (97 atoms): 1,484 to 1,736 s each on 4 vCPUs (AMD EPYC).", "r²SCAN relaxation of the glass in our DFT code, 6 runs (97 atoms): 338 to 643 s each on 16 vCPUs (AMD EPYC, Intel Xeon).", "levels of the glass in our DFT code, once with HSE06 and twice with dielectric-dependent PBE0, 6 runs (97 atoms): 226 to 425 s each on 16 vCPUs (AMD EPYC, Intel Xeon).", "melt and quench of the insulator on the channel with PET-MAD, 10 runs (272 atoms): 671 to 1,407 s each on 16 vCPUs (AMD EPYC, Intel Xeon).", "r²SCAN relaxation of the stack in our DFT code, 10 runs (368 atoms): 283 to 632 s each on 16 vCPUs (AMD EPYC, Intel Xeon)."]}